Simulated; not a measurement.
{"formula": "AgAl11O17", "space_group": "Cmcm", "property": "relaxed structure and formation energy", "method": {"name": "r²SCAN", "program": "dft", "known_error": "On oxides and halides in our tests, it missed measured formation enthalpies by 0.07 eV per atom and volumes by 1% on average. Its competing phases and elements may have used any of our builds. Put on one zero, their energies agreed within 0.13 meV per atom in nine of ten, but about one magnetic run in fifty ended in another state."}, "notes": ["The hull is built from a list of measured and predicted phases of these elements, in the same method. Most of those were relaxed by a learned potential and then loosely by DFT, which in a few left the potential's cell as it was.", "In our tests the cohesive energies of 22 transition metals missed by 0.4 eV per atom on average, and a compound carries its elements' errors in proportion.", "A label such as Al1 counts that element's sites, in the structure's order.", "The formation energy is relative to fcc Ag, fcc Al and O₂ molecules.", "The relaxed crystal is itself among the listed phases, one from the Materials Project.", "r²SCAN puts Cu's and Ag's filled d levels too high, so such a compound's gap is typically 0.8 to 1.5 eV too narrow, and can close."], "values": {"formation_energy_eV_per_atom": -3.109, "energy_above_hull_meV_per_atom": 44, "cohesive_energy_eV_per_atom": 6.24, "band_gap_eV": 3.75, "gap_is_direct": true, "least_direct_gap_eV": 3.75, "density_g_per_cm3": 3.67, "volume_Å3_per_atom": 10.56, "magnetic_order": "none", "dimensions_of_bonding": 3, "is_polar": false, "nearest_neighbours_Å": {"Al–O": 1.68, "Ag–O": 2.73}, "neighbours": {"Ag": "8 O (4 at 2.73, 2 at 2.97 and 2 at 3.18 Å) [2 more O at 3.65 Å]", "Al1 and Al2": "6 O at 1.80 to 2.02 Å [AlO₆ octahedron, uneven bonds, angles 81 to 100°]", "Al3": "4 O (1 at 1.68, 1 at 1.77 and 2 at 1.78 Å) [AlO₄ tetrahedron, angles 106 to 116°]", "Al4": "4 O (3 at 1.80 and 1 at 1.81 Å) [AlO₄ tetrahedron]", "Al5": "6 O at 1.80 to 2.05 Å [AlO₆ octahedron, uneven bonds, angles 81 to 102°]", "O1": "2 Al at 1.68 Å (175° apart) and 2 Ag at 2.97 Å", "O2": "3 Al at 1.80 Å", "O3, O4 and O6": "4 Al at 1.80 to 2.05 Å", "O5": "3 Al (1 at 1.77 and 2 at 1.82 Å) and 1 Ag at 3.18 Å", "O7": "3 Al (1 at 1.78 and 2 at 1.83 Å) and 1 Ag at 2.73 Å"}, "shortest_distances_of_other_pairs_Å": {"Al–Al": 2.78, "Ag–Al": 3.43}, "lowest_mixture_of_other_formulas": [{"formula": "Al2O3", "space_group": "R-3c", "share_of_atoms": 0.862, "formation_energy_eV_per_atom": -3.308, "structure_is_from": "the Materials Project"}, {"formula": "AgAlO2", "space_group": "P6_3/mmc", "share_of_atoms": 0.138, "formation_energy_eV_per_atom": -2.182, "structure_is_from": "the Materials Project"}], "energy_above_that_mixture_meV_per_atom": 44}, "structure": {"cell": {"a": 5.593, "b": 9.699, "c": 22.574}, "sites": [["Ag", "4c", 0, 0.2796, 0.25], ["Al", "4a", 0, 0, 0], ["Al", "8f", 0, 0.1674, 0.1061], ["Al", "8f", 0, 0.3332, 0.6756], ["Al", "8f", 0, 0.3331, 0.5248], ["Al", "16h", 0.2485, 0.4167, 0.1072], ["O", "4c", 0, 0.675, 0.25], ["O", "8f", 0, 0.0007, 0.1413], ["O", "8f", 0, 0.1572, 0.5502], ["O", "8f", 0, 0.3335, 0.0554], ["O", "8f", 0, 0.4987, 0.1451], ["O", "16h", 0.2352, 0.0792, 0.0496], ["O", "16h", 0.244, 0.2514, 0.1461]], "relaxed_in": "r²SCAN", "before_relaxation": {"source": "a calculated one from the Materials Project", "space_group": "Cmcm", "cell": {"a": 5.652, "b": 9.798, "c": 22.792}, "sites": [["Ag", "4c", 0, 0.2428, 0.25], ["Al", "4a", 0, 0, 0], ["Al", "8f", 0, 0.1671, 0.1054], ["Al", "8f", 0, 0.3323, 0.6755], ["Al", "8f", 0, 0.3331, 0.5248], ["Al", "16h", 0.2478, 0.4168, 0.1077], ["O", "4c", 0, 0.6808, 0.25], ["O", "8f", 0, 0.0008, 0.1414], ["O", "8f", 0, 0.1574, 0.5502], ["O", "8f", 0, 0.3339, 0.0555], ["O", "8f", 0, 0.4994, 0.1454], ["O", "16h", 0.2352, 0.0791, 0.0495], ["O", "16h", 0.2433, 0.2508, 0.1458]]}}, "notes_on_the_results": {"notes": ["DFT reaches this structure both by itself and after a learned potential has taken the relaxation's first steps. No distortion of lower symmetry was looked for, except any that an order of spins or orbitals brings, so the crystal may be unstable against one.", "Through its 8 O, Ag shares edges with 10 Al, and corners with 2 Ag and 2 Al. Through its 4 to 6 O, each Al shares edges with 0 to 2 Ag and 0 to 6 Al, and corners with 0 to 1 Ag and 5 to 12 Al (Al–O–Al 122 to 175°).", "No other structure of this formula was found to lie lower.", "No moments survive from a start with parallel spins.", "The band gap is direct, at Γ. The valence bands are as high at the zone-boundary point k = (0.5, 0.5, 0), to within 0.01 eV. Here k is in the reciprocal axes of the conventional cell."]}, "run_times": {"relaxation_and_ground_state": ["The learned potential PET-MAD, first guess at the structure, which DFT may not use (58 atoms): 20 s on 4 vCPUs (Intel Xeon).", "r²SCAN single point, 2 runs (58 atoms, 16 k-points, spin-polarised): 26 to 28 s each on 16 vCPUs (Intel Xeon).", "r²SCAN relaxation, 3 runs (58 atoms): from 16 s (12 k-points, 6 steps) to 45 s (96 k-points, 2 steps) on 16 vCPUs (Intel Xeon), summing to 94 s.", "r²SCAN single point with band energies, 3 runs (58 atoms, 16 k-points): from 16 s (bands at 9 k-points) to 59 s (bands at 47 k-points) on 16 vCPUs (Intel Xeon), summing to 96 s.", "Together these used 66 vCPU-minutes."]}}